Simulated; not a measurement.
{"material": "amorphous Mg₀.₇Si₀.₃O₁.₃ on GaN", "family": "amorphous insulators on GaN and silicon carbide", "design": {"channel": "GaN", "host": "Mg", "guest": "Si", "share": 0.3, "nitrogen": 0}, "what": "one periodic stack of amorphous Mg₀.₇Si₀.₃O₁.₃ and GaN(0001), with two interfaces", "formula": "Ga120Mg40H18N120O83Si17", "method": "Quenched from the melt with the learned potential PET-MAD, and partly relaxed in r²SCAN with the channel's inner planes held. The barriers use this stack's line-up, HSE06 edges for the channel, and dielectric-dependent PBE0 edges for the vibrating glass. The channel is two mirrored halves, whose backs are capped with hydrogen and face each other across a gap.", "check_against_measurements": {"summary": "Barriers for holes were compared with 18 photoemission values from three groups, mostly of simple oxides on GaN. A change of insulator within one group's values was 0.63 eV off, against 1.03 eV for predicting no change, but among the metal oxides alone it was hardly better than predicting no change. Barriers for electrons failed the same check (1.6 eV off, no better than no change), and oxynitrides, the interface's own dipole and the other properties are unchecked.", "properties": {"barrier for holes": {"bar": "missed, with an error in a change of 0.63 eV, where 0.5 was allowed and predicting no change gives 1.03", "least_change_taken_as_resolved": "0.65 eV"}}, "failed": {"barrier for electrons": "an error in a change of 1.63 eV, against a bar of 0.50 and 1.60 for predicting no change"}}, "known_limit": "Against 12 measured cases on GaN and SiC, ten of this method's conduction edges were within about 0.8 eV, as often high as low. MgO's was about 3 eV too low, and that of an oxide of Al and Ti 1.5 eV too high. So a change in the barrier for electrons between insulators was no better than predicting none.", "caveats": ["By our own rule, a cell is partly crystallised if its cations' strongest Bragg peak is over half a perfect crystal's. Glassy ones have 0.15 to 0.4 of it, and some lie between.", "The hybrid's gaps of these glasses can miss those of real films by about 2 eV either way. Silica's is 9.9 eV against a measured 8.9 (Afanas'ev and Stesmans, 2000), and MgO's barriers on GaN are 2.3 eV for holes and 0.1 for electrons, against a measured 1.2 and 2.8 (Supardan and colleagues, 2019)."], "why_null": "On GaN, this method put the conduction edge about 3 eV too low for MgO, and 1.5 eV too high for an oxide of Al and Ti, so it gives no barrier for electrons for insulators like those.", "against_photoemission": "This very pair wasn't compared. In the check's MgO on GaN, the insulator's conduction edge over the channel's valence edge is 2.91 eV below one group's measured value, and the barrier for holes is 1.12 eV above one group's measured value. This design may miss by another amount.", "quench_ps": 13.8, "partly_crystallised": false, "strongest_bragg_peak_of_the_cations": 0.267, "barriers_ev": {"electrons": null, "holes": 1.71}, "r2scan_gap_at_one_k_point_ev": 1.358, "largest_force_left_ev_angstrom": 0.058, "structure_from_learned_potential": {"lattice_angstrom": [[9.567, 5.524, 0.0], [-9.567, 5.524, 0.0], [0.0, 0.0, 47.959]], "sites_fractional": [["Ga", 0.0011, 0.4974, 0.586], ["Ga", 0.1656, 0.8357, 0.5833], ["Ga", 0.9919, 0.9938, 0.5885], ["Ga", 0.1609, 0.3238, 0.5865], ["Ga", 0.331, 0.6656, 0.5775], ["Ga", 0.3299, 0.1623, 0.5863], ["Ga", 0.5054, 0.5002, 0.5828], ["Ga", 0.6591, 0.828, 0.5864], ["Ga", 0.4968, 0.0006, 0.585], ["Ga", 0.6671, 0.3343, 0.5828], ["Ga", 0.8338, 0.6661, 0.5826], ["Ga", 0.8331, 0.1668, 0.5855], ["N", 0.164, 0.6648, 0.5707], ["N", 0.3327, 0.0012, 0.5706], ["N", 0.1602, 0.1586, 0.5726], ["N", 0.3323, 0.4962, 0.5732], ["N", 0.4973, 0.8335, 0.571], ["N", 0.4969, 0.3298, 0.5711], ["N", 0.6664, 0.6677, 0.5706], ["N", 0.828, 0.9961, 0.5731], ["N", 0.6669, 0.1669, 0.5716], ["N", 0.8367, 0.4996, 0.571], ["N", 0.9967, 0.8343, 0.5715], ["N", 0.0008, 0.3317, 0.5718], ["Ga", 0.1643, 0.6663, 0.5298], ["Ga", 0.3337, 0.001, 0.5307], ["Ga", 0.1653, 0.1645, 0.5318], ["Ga", 0.3325, 0.4972, 0.5304], ["Ga", 0.5019, 0.8356, 0.5301], ["Ga", 0.4989, 0.3315, 0.5305], ["Ga", 0.667, 0.6677, 0.5303], ["Ga", 0.8337, 0.9997, 0.5319], ["Ga", 0.6672, 0.1666, 0.5309], ["Ga", 0.8342, 0.4999, 0.5305], ["Ga", 0.9996, 0.8348, 0.5308], ["Ga", 1.0, 0.3329, 0.5312], ["N", 0.0, 0.5, 0.5175], ["N", 0.1667, 0.8333, 0.5175], ["N", 0.0, 0.0, 0.5175], ["N", 0.1667, 0.3333, 0.5175], ["N", 0.3333, 0.6667, 0.5175], ["N", 0.3333, 0.1667, 0.5175], ["N", 0.5, 0.5, 0.5175], ["N", 0.6667, 0.8333, 0.5175], ["N", 0.5, 0.0, 0.5175], ["N", 0.6667, 0.3333, 0.5175], ["N", 0.8333, 0.6667, 0.5175], ["N", 0.8333, 0.1667, 0.5175], ["Ga", 0.0, 0.5, 0.4767], ["Ga", 0.1667, 0.8333, 0.4767], ["Ga", 0.0, 0.0, 0.4767], ["Ga", 0.1667, 0.3333, 0.4767], ["Ga", 0.3333, 0.6667, 0.4767], ["Ga", 0.3333, 0.1667, 0.4767], ["Ga", 0.5, 0.5, 0.4767], ["Ga", 0.6667, 0.8333, 0.4767], ["Ga", 0.5, 0.0, 0.4767], ["Ga", 0.6667, 0.3333, 0.4767], ["Ga", 0.8333, 0.6667, 0.4767], ["Ga", 0.8333, 0.1667, 0.4767], ["N", 0.1667, 0.6667, 0.4634], ["N", 0.3333, 1.0, 0.4634], ["N", 0.1667, 0.1667, 0.4634], ["N", 0.3333, 0.5, 0.4634], ["N", 0.5, 0.8333, 0.4634], ["N", 0.5, 0.3333, 0.4634], ["N", 0.6667, 0.6667, 0.4634], ["N", 0.8333, 1.0, 0.4634], ["N", 0.6667, 0.1667, 0.4634], ["N", 0.8333, 0.5, 0.4634], ["N", 0.0, 0.8333, 0.4634], ["N", 1.0, 0.3333, 0.4634], ["Ga", 0.1667, 0.6667, 0.4226], ["Ga", 0.3333, 1.0, 0.4226], ["Ga", 0.1667, 0.1667, 0.4226], ["Ga", 0.3333, 0.5, 0.4226], ["Ga", 0.5, 0.8333, 0.4226], ["Ga", 0.5, 0.3333, 0.4226], ["Ga", 0.6667, 0.6667, 0.4226], ["Ga", 0.8333, 1.0, 0.4226], ["Ga", 0.6667, 0.1667, 0.4226], ["Ga", 0.8333, 0.5, 0.4226], ["Ga", 0.0, 0.8333, 0.4226], ["Ga", 1.0, 0.3333, 0.4226], ["N", 0.0, 0.5, 0.4092], ["N", 0.1667, 0.8333, 0.4092], ["N", 0.0, 0.0, 0.4092], ["N", 0.1667, 0.3333, 0.4092], ["N", 0.3333, 0.6667, 0.4092], ["N", 0.3333, 0.1667, 0.4092], ["N", 0.5, 0.5, 0.4092], ["N", 0.6667, 0.8333, 0.4092], ["N", 0.5, 0.0, 0.4092], ["N", 0.6667, 0.3333, 0.4092], ["N", 0.8333, 0.6667, 0.4092], ["N", 0.8333, 0.1667, 0.4092], ["Ga", 0.0, 0.5, 0.3684], ["Ga", 0.1667, 0.8333, 0.3684], ["Ga", 0.0, 0.0, 0.3684], ["Ga", 0.1667, 0.3333, 0.3684], ["Ga", 0.3333, 0.6667, 0.3684], ["Ga", 0.3333, 0.1667, 0.3684], ["Ga", 0.5, 0.5, 0.3684], ["Ga", 0.6667, 0.8333, 0.3684], ["Ga", 0.5, 0.0, 0.3684], ["Ga", 0.6667, 0.3333, 0.3684], ["Ga", 0.8333, 0.6667, 0.3684], ["Ga", 0.8333, 0.1667, 0.3684], ["N", 0.1667, 0.6667, 0.3551], ["N", 0.3333, 1.0, 0.3551], ["N", 0.1667, 0.1667, 0.3551], ["N", 0.3333, 0.5, 0.3551], ["N", 0.5, 0.8333, 0.3551], ["N", 0.5, 0.3333, 0.3551], ["N", 0.6667, 0.6667, 0.3551], ["N", 0.8333, 1.0, 0.3551], ["N", 0.6667, 0.1667, 0.3551], ["N", 0.8333, 0.5, 0.3551], ["N", 0.0, 0.8333, 0.3551], ["N", 1.0, 0.3333, 0.3551], ["H", 0.3333, 1.0, 0.3338], ["H", 0.1667, 0.1667, 0.3338], ["H", 0.3333, 0.5, 0.3338], ["H", 0.5, 0.8333, 0.3338], ["H", 0.6667, 0.6667, 0.3338], ["H", 0.6667, 0.1667, 0.3338], ["H", 0.8333, 0.5, 0.3338], ["H", 0.0, 0.8333, 0.3338], ["H", 1.0, 0.3333, 0.3338], ["Ga", 0.0091, 0.5072, 0.9991], ["Ga", 0.1736, 0.8342, 0.9988], ["Ga", 0.0075, 0.0063, 0.9985], ["Ga", 0.1658, 0.337, 0.9993], ["Ga", 0.3375, 0.6657, 0.9988], ["Ga", 0.3362, 0.1735, 0.9982], ["Ga", 0.5038, 0.5032, 0.0005], ["Ga", 0.6711, 0.8367, 0.0011], ["Ga", 0.503, 0.0039, 0.0064], ["Ga", 0.6726, 0.3417, 1.0], ["Ga", 0.8419, 0.6778, 0.9982], ["Ga", 0.8378, 0.1703, 0.9977], ["N", 0.1771, 0.6723, 0.0136], ["N", 0.3365, 0.0051, 0.0129], ["N", 0.1702, 0.1715, 0.0134], ["N", 0.3368, 0.5021, 0.0131], ["N", 0.5023, 0.8353, 0.0132], ["N", 0.5027, 0.3369, 0.0132], ["N", 0.6721, 0.6705, 0.0136], ["N", 0.8368, 0.0037, 0.0124], ["N", 0.6705, 0.171, 0.0129], ["N", 0.8413, 0.5097, 0.0126], ["N", 0.0088, 0.8395, 0.0125], ["N", 0.9987, 0.3353, 0.0136], ["Ga", 0.1678, 0.6671, 0.0539], ["Ga", 0.3316, 0.0006, 0.0543], ["Ga", 0.1669, 0.1673, 0.0536], ["Ga", 0.3332, 0.4996, 0.0539], ["Ga", 0.4997, 0.8316, 0.0548], ["Ga", 0.4998, 0.3334, 0.0538], ["Ga", 0.668, 0.6666, 0.0541], ["Ga", 0.8348, 0.0015, 0.0535], ["Ga", 0.6696, 0.1692, 0.0544], ["Ga", 0.8354, 0.5023, 0.0534], ["Ga", 0.0008, 0.8341, 0.0534], ["Ga", 1.0, 0.3337, 0.0537], ["N", 0.0, 0.5, 0.0675], ["N", 0.1667, 0.8333, 0.0675], ["N", 0.0, 0.0, 0.0675], ["N", 0.1667, 0.3333, 0.0675], ["N", 0.3333, 0.6667, 0.0675], ["N", 0.3333, 0.1667, 0.0675], ["N", 0.5, 0.5, 0.0675], ["N", 0.6667, 0.8333, 0.0675], ["N", 0.5, 0.0, 0.0675], ["N", 0.6667, 0.3333, 0.0675], ["N", 0.8333, 0.6667, 0.0675], ["N", 0.8333, 0.1667, 0.0675], ["Ga", 0.0, 0.5, 0.1083], ["Ga", 0.1667, 0.8333, 0.1083], ["Ga", 0.0, 0.0, 0.1083], ["Ga", 0.1667, 0.3333, 0.1083], ["Ga", 0.3333, 0.6667, 0.1083], ["Ga", 0.3333, 0.1667, 0.1083], ["Ga", 0.5, 0.5, 0.1083], ["Ga", 0.6667, 0.8333, 0.1083], ["Ga", 0.5, 0.0, 0.1083], ["Ga", 0.6667, 0.3333, 0.1083], ["Ga", 0.8333, 0.6667, 0.1083], ["Ga", 0.8333, 0.1667, 0.1083], ["N", 0.1667, 0.6667, 0.1217], ["N", 0.3333, 1.0, 0.1217], ["N", 0.1667, 0.1667, 0.1217], ["N", 0.3333, 0.5, 0.1217], ["N", 0.5, 0.8333, 0.1217], ["N", 0.5, 0.3333, 0.1217], ["N", 0.6667, 0.6667, 0.1217], ["N", 0.8333, 1.0, 0.1217], ["N", 0.6667, 0.1667, 0.1217], ["N", 0.8333, 0.5, 0.1217], ["N", 0.0, 0.8333, 0.1217], ["N", 1.0, 0.3333, 0.1217], ["Ga", 0.1667, 0.6667, 0.1625], ["Ga", 0.3333, 1.0, 0.1625], ["Ga", 0.1667, 0.1667, 0.1625], ["Ga", 0.3333, 0.5, 0.1625], ["Ga", 0.5, 0.8333, 0.1625], ["Ga", 0.5, 0.3333, 0.1625], ["Ga", 0.6667, 0.6667, 0.1625], ["Ga", 0.8333, 1.0, 0.1625], ["Ga", 0.6667, 0.1667, 0.1625], ["Ga", 0.8333, 0.5, 0.1625], ["Ga", 0.0, 0.8333, 0.1625], ["Ga", 1.0, 0.3333, 0.1625], ["N", 0.0, 0.5, 0.1758], ["N", 0.1667, 0.8333, 0.1758], ["N", 0.0, 0.0, 0.1758], ["N", 0.1667, 0.3333, 0.1758], ["N", 0.3333, 0.6667, 0.1758], ["N", 0.3333, 0.1667, 0.1758], ["N", 0.5, 0.5, 0.1758], ["N", 0.6667, 0.8333, 0.1758], ["N", 0.5, 0.0, 0.1758], ["N", 0.6667, 0.3333, 0.1758], ["N", 0.8333, 0.6667, 0.1758], ["N", 0.8333, 0.1667, 0.1758], ["Ga", 0.0, 0.5, 0.2166], ["Ga", 0.1667, 0.8333, 0.2166], ["Ga", 0.0, 0.0, 0.2166], ["Ga", 0.1667, 0.3333, 0.2166], ["Ga", 0.3333, 0.6667, 0.2166], ["Ga", 0.3333, 0.1667, 0.2166], ["Ga", 0.5, 0.5, 0.2166], ["Ga", 0.6667, 0.8333, 0.2166], ["Ga", 0.5, 0.0, 0.2166], ["Ga", 0.6667, 0.3333, 0.2166], ["Ga", 0.8333, 0.6667, 0.2166], ["Ga", 0.8333, 0.1667, 0.2166], ["N", 0.1667, 0.6667, 0.23], ["N", 0.3333, 1.0, 0.23], ["N", 0.1667, 0.1667, 0.23], ["N", 0.3333, 0.5, 0.23], ["N", 0.5, 0.8333, 0.23], ["N", 0.5, 0.3333, 0.23], ["N", 0.6667, 0.6667, 0.23], ["N", 0.8333, 1.0, 0.23], ["N", 0.6667, 0.1667, 0.23], ["N", 0.8333, 0.5, 0.23], ["N", 0.0, 0.8333, 0.23], ["N", 1.0, 0.3333, 0.23], ["H", 0.3333, 1.0, 0.2512], ["H", 0.1667, 0.1667, 0.2512], ["H", 0.3333, 0.5, 0.2512], ["H", 0.5, 0.8333, 0.2512], ["H", 0.6667, 0.6667, 0.2512], ["H", 0.6667, 0.1667, 0.2512], ["H", 0.8333, 0.5, 0.2512], ["H", 0.0, 0.8333, 0.2512], ["H", 1.0, 0.3333, 0.2512], ["Si", 0.0498, 0.3173, 0.8418], ["O", 0.1499, 0.3313, 0.9619], ["O", 0.0742, 0.4729, 0.8354], ["O", 0.0114, 0.6175, 0.9156], ["O", 0.7015, 0.1838, 0.7233], ["O", 0.9632, 0.9762, 0.6284], ["O", 0.8939, 0.0917, 0.7195], ["Mg", 0.3265, 0.9692, 0.6421], ["O", 0.4294, 0.9187, 0.735], ["O", 0.375, 0.5208, 0.667], ["Si", 0.5221, 0.673, 0.9485], ["O", 0.1306, 0.9307, 0.9131], ["Mg", 0.0203, 0.7708, 0.9383], ["Si", 0.3668, 0.1066, 0.8094], ["O", 0.2513, 0.7932, 0.67], ["O", 0.832, 0.1754, 0.6241], ["Mg", 0.2918, 0.3777, 0.8129], ["O", 0.5248, 0.7959, 0.7688], ["O", 0.4937, 0.7606, 0.8564], ["O", 0.6869, 0.5295, 0.6668], ["O", 0.0951, 0.3607, 0.6809], ["Mg", 0.6683, 0.9594, 0.7895], ["Mg", 0.3545, 0.3628, 0.639], ["Mg", 0.6878, 0.7036, 0.72], ["O", 0.6325, 0.8143, 0.6237], ["Si", 0.6898, 0.2019, 0.6907], ["Mg", 0.6919, 0.518, 0.9464], ["O", 0.3042, 0.4309, 0.7721], ["Mg", 0.8285, 0.1395, 0.8939], ["Si", 0.5706, 0.6966, 0.8376], ["Mg", 0.6559, 0.8347, 0.8873], ["O", 0.9224, 0.21, 0.8595], ["O", 0.8533, 0.9678, 0.9024], ["O", 0.8275, 0.1796, 0.9595], ["O", 0.6575, 0.3701, 0.7685], ["O", 0.2037, 0.3402, 0.8535], ["O", 0.8347, 0.352, 0.6833], ["Mg", 0.1061, 0.0911, 0.8266], ["Mg", 0.6405, 0.2512, 0.8021], ["Mg", 0.9731, 0.7506, 0.7456], ["Si", 0.1025, 0.8337, 0.8065], ["Mg", 0.4975, 0.6138, 0.7799], ["Mg", 0.9504, 0.2898, 0.7126], ["Mg", 0.6897, 0.2168, 0.9418], ["O", 0.7093, 0.0823, 0.6728], ["O", 0.8427, 0.7013, 0.9591], ["O", 0.9047, 0.5112, 0.8665], ["O", 0.4873, 0.2057, 0.8315], ["Mg", 0.2988, 0.0068, 0.9402], ["Si", 0.1476, 0.8345, 0.6861], ["Mg", 0.8318, 0.8224, 0.7938], ["Mg", 0.0113, 0.3364, 0.6427], ["O", 0.1806, 0.0647, 0.8616], ["Mg", 0.9324, 0.2192, 0.7801], ["O", 0.4097, 0.3698, 0.8841], ["O", 0.5594, 0.7841, 0.7152], ["O", 0.1618, 0.3055, 0.6247], ["O", 0.1033, 0.0952, 0.7482], ["Si", 0.2291, 0.4643, 0.746], ["Mg", 0.0533, 0.0336, 0.8933], ["Mg", 0.778, 0.9862, 0.6427], ["Mg", 0.1488, 0.105, 0.6465], ["O", 0.5678, 0.6776, 0.9161], ["O", 0.1321, 0.8289, 0.7189], ["O", 0.5339, 0.4954, 0.622], ["O", 0.5901, 0.565, 0.7506], ["O", 0.3185, 0.1642, 0.9606], ["Mg", 0.9976, 0.3487, 0.9458], ["O", 0.3233, 0.1673, 0.6246], ["Mg", 0.2105, 0.6723, 0.9396], ["O", 0.4081, 0.0416, 0.8853], ["O", 0.3023, 0.6317, 0.74], ["Si", 0.4515, 0.7878, 0.7389], ["Mg", 0.3248, 0.6846, 0.8788], ["O", 0.0044, 0.9016, 0.8132], ["Mg", 0.5566, 0.1706, 0.7481], ["O", 0.177, 0.7159, 0.8642], ["O", 0.6286, 0.0007, 0.8954], ["Mg", 0.209, 0.9029, 0.8775], ["Mg", 0.5941, 0.54, 0.8898], ["Mg", 0.8775, 0.7904, 0.6516], ["O", 0.6759, 0.355, 0.9625], ["O", 0.8519, 0.3318, 0.9115], ["O", 0.4642, 0.5564, 0.8193], ["O", 0.4977, 0.0186, 0.6222], ["O", 0.7413, 0.1617, 0.7908], ["O", 0.2566, 0.9468, 0.8202], ["Mg", 0.5558, 0.6916, 0.6574], ["Mg", 0.6541, 0.1767, 0.6387], ["O", 0.8595, 0.0051, 0.773], ["Si", 0.4793, 0.9768, 0.9061], ["O", 0.3816, 0.157, 0.7325], ["O", 0.4491, 0.0955, 0.7828], ["O", 0.3773, 0.6678, 0.9593], ["O", 0.8111, 0.6423, 0.6212], ["Mg", 0.3895, 0.1914, 0.8683], ["O", 0.164, 0.8355, 0.6203], ["O", 0.032, 0.6784, 0.8204], ["O", 0.0063, 0.0095, 0.9603], ["O", 0.1274, 0.8323, 0.7735], ["O", 0.6767, 0.359, 0.6224], ["O", 0.2044, 0.9944, 0.6731], ["O", 0.2808, 0.1906, 0.8014], ["O", 0.2801, 0.4021, 0.7197], ["O", 0.9892, 0.7176, 0.6723], ["O", 0.1933, 0.8272, 0.9607], ["Mg", 0.7194, 0.9582, 0.7011], ["O", 0.0544, 0.5259, 0.9627], ["O", 0.2608, 0.5059, 0.8965], ["O", 0.2731, 0.2618, 0.6749], ["Si", 0.7139, 0.5282, 0.7578], ["O", 0.501, 0.0579, 0.9358], ["O", 0.7318, 0.4957, 0.9069], ["O", 0.6515, 0.8199, 0.9619], ["O", 0.059, 0.3738, 0.7482], ["Mg", 0.8335, 0.5292, 0.6899], ["Si", 0.6777, 0.4993, 0.6343], ["Mg", 0.1042, 0.6733, 0.6432], ["O", 0.8024, 0.5716, 0.7273], ["Mg", 0.1673, 0.1851, 0.9461], ["Mg", 0.2791, 0.9504, 0.7468], ["Si", 0.2587, 0.3658, 0.8877], ["O", 0.3581, 0.8125, 0.9102], ["O", 0.0298, 0.5012, 0.6236], ["Mg", 0.8317, 0.9043, 0.9419], ["Si", 0.0457, 0.5964, 0.8476], ["O", 0.0636, 0.2511, 0.8118], ["O", 0.5283, 0.5371, 0.9614], ["Si", 0.9399, 0.0142, 0.7429], ["Si", 0.255, 0.3943, 0.6861], ["O", 0.7464, 0.8301, 0.6738], ["O", 0.1496, 0.2308, 0.9061], ["O", 0.5514, 0.192, 0.6761], ["O", 0.6675, 0.6795, 0.861], ["Mg", 0.2896, 0.2346, 0.7564], ["O", 0.8242, 0.6555, 0.7775], ["Mg", 0.368, 0.165, 0.6929], ["O", 0.6705, 0.8067, 0.813], ["O", 0.8721, 0.8513, 0.7332], ["Si", 0.8768, 0.4895, 0.9009]]}, "structure_after_r2scan": {"lattice_angstrom": [[9.567, 5.524, 0.0], [-9.567, 5.524, 0.0], [0.0, 0.0, 47.959]], "sites_fractional": [["Ga", 0.9995, 0.497, 0.5862], ["Ga", 0.1641, 0.8353, 0.5838], ["Ga", 0.9896, 0.9933, 0.5888], ["Ga", 0.1589, 0.3232, 0.5866], ["Ga", 0.3297, 0.6657, 0.5782], ["Ga", 0.3275, 0.1616, 0.5869], ["Ga", 0.5029, 0.4999, 0.583], ["Ga", 0.6568, 0.8271, 0.5866], ["Ga", 0.4944, 0.0003, 0.5857], ["Ga", 0.665, 0.3339, 0.5835], ["Ga", 0.8318, 0.6656, 0.5831], ["Ga", 0.8305, 0.1659, 0.5861], ["N", 0.1625, 0.6646, 0.5709], ["N", 0.3309, 0.0009, 0.5709], ["N", 0.1584, 0.1581, 0.5726], ["N", 0.3306, 0.496, 0.573], ["N", 0.4958, 0.8338, 0.5712], ["N", 0.4953, 0.3295, 0.5714], ["N", 0.6647, 0.6668, 0.5708], ["N", 0.8263, 0.9959, 0.5733], ["N", 0.665, 0.1669, 0.572], ["N", 0.8345, 0.4992, 0.5714], ["N", 0.9948, 0.8336, 0.5718], ["N", 0.9983, 0.3308, 0.572], ["Ga", 0.1642, 0.6664, 0.5301], ["Ga", 0.3336, 0.0011, 0.531], ["Ga", 0.1651, 0.1643, 0.5319], ["Ga", 0.3324, 0.4973, 0.5305], ["Ga", 0.5016, 0.8357, 0.5303], ["Ga", 0.4987, 0.3314, 0.5308], ["Ga", 0.667, 0.6677, 0.5305], ["Ga", 0.8334, 0.9998, 0.5321], ["Ga", 0.667, 0.1666, 0.5312], ["Ga", 0.834, 0.4999, 0.5308], ["Ga", 0.9993, 0.8348, 0.5311], ["Ga", 0.9996, 0.3327, 0.5315], ["N", 0.0, 0.5, 0.5175], ["N", 0.1667, 0.8333, 0.5175], ["N", 0.0, 0.0, 0.5175], ["N", 0.1667, 0.3333, 0.5175], ["N", 0.3333, 0.6667, 0.5175], ["N", 0.3333, 0.1667, 0.5175], ["N", 0.5, 0.5, 0.5175], ["N", 0.6667, 0.8333, 0.5175], ["N", 0.5, 0.0, 0.5175], ["N", 0.6667, 0.3333, 0.5175], ["N", 0.8333, 0.6667, 0.5175], ["N", 0.8333, 0.1667, 0.5175], ["Ga", 0.0, 0.5, 0.4767], ["Ga", 0.1667, 0.8333, 0.4767], ["Ga", 0.0, 0.0, 0.4767], ["Ga", 0.1667, 0.3333, 0.4767], ["Ga", 0.3333, 0.6667, 0.4767], ["Ga", 0.3333, 0.1667, 0.4767], ["Ga", 0.5, 0.5, 0.4767], ["Ga", 0.6667, 0.8333, 0.4767], ["Ga", 0.5, 0.0, 0.4767], ["Ga", 0.6667, 0.3333, 0.4767], ["Ga", 0.8333, 0.6667, 0.4767], ["Ga", 0.8333, 0.1667, 0.4767], ["N", 0.1667, 0.6667, 0.4634], ["N", 0.3333, 1.0, 0.4634], ["N", 0.1667, 0.1667, 0.4634], ["N", 0.3333, 0.5, 0.4634], ["N", 0.5, 0.8333, 0.4634], ["N", 0.5, 0.3333, 0.4634], ["N", 0.6667, 0.6667, 0.4634], ["N", 0.8333, 1.0, 0.4634], ["N", 0.6667, 0.1667, 0.4634], ["N", 0.8333, 0.5, 0.4634], ["N", 0.0, 0.8333, 0.4634], ["N", 1.0, 0.3333, 0.4634], ["Ga", 0.1667, 0.6667, 0.4226], ["Ga", 0.3333, 1.0, 0.4226], ["Ga", 0.1667, 0.1667, 0.4226], ["Ga", 0.3333, 0.5, 0.4226], ["Ga", 0.5, 0.8333, 0.4226], ["Ga", 0.5, 0.3333, 0.4226], ["Ga", 0.6667, 0.6667, 0.4226], ["Ga", 0.8333, 1.0, 0.4226], ["Ga", 0.6667, 0.1667, 0.4226], ["Ga", 0.8333, 0.5, 0.4226], ["Ga", 0.0, 0.8333, 0.4226], ["Ga", 1.0, 0.3333, 0.4226], ["N", 0.0, 0.5, 0.4092], ["N", 0.1667, 0.8333, 0.4092], ["N", 0.0, 0.0, 0.4092], ["N", 0.1667, 0.3333, 0.4092], ["N", 0.3333, 0.6667, 0.4092], ["N", 0.3333, 0.1667, 0.4092], ["N", 0.5, 0.5, 0.4092], ["N", 0.6667, 0.8333, 0.4092], ["N", 0.5, 0.0, 0.4092], ["N", 0.6667, 0.3333, 0.4092], ["N", 0.8333, 0.6667, 0.4092], ["N", 0.8333, 0.1667, 0.4092], ["Ga", 0.0, 0.5, 0.3684], ["Ga", 0.1667, 0.8333, 0.3684], ["Ga", 0.0, 0.0, 0.3684], ["Ga", 0.1667, 0.3333, 0.3684], ["Ga", 0.3333, 0.6667, 0.3684], ["Ga", 0.3333, 0.1667, 0.3684], ["Ga", 0.5, 0.5, 0.3684], ["Ga", 0.6667, 0.8333, 0.3684], ["Ga", 0.5, 0.0, 0.3684], ["Ga", 0.6667, 0.3333, 0.3684], ["Ga", 0.8333, 0.6667, 0.3684], ["Ga", 0.8333, 0.1667, 0.3684], ["N", 0.1667, 0.6667, 0.3551], ["N", 0.3333, 1.0, 0.3551], ["N", 0.1667, 0.1667, 0.3551], ["N", 0.3333, 0.5, 0.3551], ["N", 0.5, 0.8333, 0.3551], ["N", 0.5, 0.3333, 0.3551], ["N", 0.6667, 0.6667, 0.3551], ["N", 0.8333, 1.0, 0.3551], ["N", 0.6667, 0.1667, 0.3551], ["N", 0.8333, 0.5, 0.3551], ["N", 0.0, 0.8333, 0.3551], ["N", 1.0, 0.3333, 0.3551], ["H", 0.3333, 1.0, 0.3338], ["H", 0.1667, 0.1667, 0.3338], ["H", 0.3333, 0.5, 0.3338], ["H", 0.5, 0.8333, 0.3338], ["H", 0.6667, 0.6667, 0.3338], ["H", 0.6667, 0.1667, 0.3338], ["H", 0.8333, 0.5, 0.3338], ["H", 0.0, 0.8333, 0.3338], ["H", 1.0, 0.3333, 0.3338], ["Ga", 0.007, 0.5048, 0.9991], ["Ga", 0.1703, 0.8326, 0.9991], ["Ga", 0.0041, 0.0016, 0.9987], ["Ga", 0.1641, 0.3336, 0.9995], ["Ga", 0.3353, 0.664, 0.9987], ["Ga", 0.3341, 0.1712, 0.9985], ["Ga", 0.502, 0.5026, 0.0006], ["Ga", 0.6692, 0.8332, 0.0012], ["Ga", 0.5008, 0.0011, 0.0051], ["Ga", 0.6708, 0.3393, 0.0006], ["Ga", 0.8393, 0.672, 0.9996], ["Ga", 0.8368, 0.1682, 0.9985], ["N", 0.1751, 0.6706, 0.0135], ["N", 0.3354, 0.0032, 0.0129], ["N", 0.1678, 0.168, 0.0136], ["N", 0.3343, 0.5001, 0.0131], ["N", 0.5008, 0.8336, 0.0132], ["N", 0.5011, 0.3359, 0.0131], ["N", 0.6697, 0.6684, 0.0141], ["N", 0.8347, 0.0013, 0.0127], ["N", 0.6692, 0.1679, 0.0127], ["N", 0.8398, 0.5047, 0.0135], ["N", 0.0065, 0.8371, 0.0131], ["N", 0.9972, 0.333, 0.0136], ["Ga", 0.1677, 0.667, 0.0537], ["Ga", 0.3317, 0.0004, 0.0541], ["Ga", 0.1664, 0.1668, 0.0536], ["Ga", 0.3329, 0.4995, 0.0538], ["Ga", 0.4995, 0.8317, 0.0545], ["Ga", 0.4995, 0.3335, 0.0538], ["Ga", 0.6676, 0.6664, 0.0543], ["Ga", 0.8345, 0.0009, 0.0536], ["Ga", 0.6688, 0.1682, 0.0543], ["Ga", 0.8353, 0.5015, 0.0537], ["Ga", 0.0007, 0.834, 0.0536], ["Ga", 0.9998, 0.3336, 0.0537], ["N", 0.0, 0.5, 0.0675], ["N", 0.1667, 0.8333, 0.0675], ["N", 0.0, 0.0, 0.0675], ["N", 0.1667, 0.3333, 0.0675], ["N", 0.3333, 0.6667, 0.0675], ["N", 0.3333, 0.1667, 0.0675], ["N", 0.5, 0.5, 0.0675], ["N", 0.6667, 0.8333, 0.0675], ["N", 0.5, 0.0, 0.0675], ["N", 0.6667, 0.3333, 0.0675], ["N", 0.8333, 0.6667, 0.0675], ["N", 0.8333, 0.1667, 0.0675], ["Ga", 0.0, 0.5, 0.1083], ["Ga", 0.1667, 0.8333, 0.1083], ["Ga", 0.0, 0.0, 0.1083], ["Ga", 0.1667, 0.3333, 0.1083], ["Ga", 0.3333, 0.6667, 0.1083], ["Ga", 0.3333, 0.1667, 0.1083], ["Ga", 0.5, 0.5, 0.1083], ["Ga", 0.6667, 0.8333, 0.1083], ["Ga", 0.5, 0.0, 0.1083], ["Ga", 0.6667, 0.3333, 0.1083], ["Ga", 0.8333, 0.6667, 0.1083], ["Ga", 0.8333, 0.1667, 0.1083], ["N", 0.1667, 0.6667, 0.1217], ["N", 0.3333, 1.0, 0.1217], ["N", 0.1667, 0.1667, 0.1217], ["N", 0.3333, 0.5, 0.1217], ["N", 0.5, 0.8333, 0.1217], ["N", 0.5, 0.3333, 0.1217], ["N", 0.6667, 0.6667, 0.1217], ["N", 0.8333, 1.0, 0.1217], ["N", 0.6667, 0.1667, 0.1217], ["N", 0.8333, 0.5, 0.1217], ["N", 0.0, 0.8333, 0.1217], ["N", 1.0, 0.3333, 0.1217], ["Ga", 0.1667, 0.6667, 0.1625], ["Ga", 0.3333, 1.0, 0.1625], ["Ga", 0.1667, 0.1667, 0.1625], ["Ga", 0.3333, 0.5, 0.1625], ["Ga", 0.5, 0.8333, 0.1625], ["Ga", 0.5, 0.3333, 0.1625], ["Ga", 0.6667, 0.6667, 0.1625], ["Ga", 0.8333, 1.0, 0.1625], ["Ga", 0.6667, 0.1667, 0.1625], ["Ga", 0.8333, 0.5, 0.1625], ["Ga", 0.0, 0.8333, 0.1625], ["Ga", 1.0, 0.3333, 0.1625], ["N", 0.0, 0.5, 0.1758], ["N", 0.1667, 0.8333, 0.1758], ["N", 0.0, 0.0, 0.1758], ["N", 0.1667, 0.3333, 0.1758], ["N", 0.3333, 0.6667, 0.1758], ["N", 0.3333, 0.1667, 0.1758], ["N", 0.5, 0.5, 0.1758], ["N", 0.6667, 0.8333, 0.1758], ["N", 0.5, 0.0, 0.1758], ["N", 0.6667, 0.3333, 0.1758], ["N", 0.8333, 0.6667, 0.1758], ["N", 0.8333, 0.1667, 0.1758], ["Ga", 0.0, 0.5, 0.2166], ["Ga", 0.1667, 0.8333, 0.2166], ["Ga", 0.0, 0.0, 0.2166], ["Ga", 0.1667, 0.3333, 0.2166], ["Ga", 0.3333, 0.6667, 0.2166], ["Ga", 0.3333, 0.1667, 0.2166], ["Ga", 0.5, 0.5, 0.2166], ["Ga", 0.6667, 0.8333, 0.2166], ["Ga", 0.5, 0.0, 0.2166], ["Ga", 0.6667, 0.3333, 0.2166], ["Ga", 0.8333, 0.6667, 0.2166], ["Ga", 0.8333, 0.1667, 0.2166], ["N", 0.1667, 0.6667, 0.23], ["N", 0.3333, 1.0, 0.23], ["N", 0.1667, 0.1667, 0.23], ["N", 0.3333, 0.5, 0.23], ["N", 0.5, 0.8333, 0.23], ["N", 0.5, 0.3333, 0.23], ["N", 0.6667, 0.6667, 0.23], ["N", 0.8333, 1.0, 0.23], ["N", 0.6667, 0.1667, 0.23], ["N", 0.8333, 0.5, 0.23], ["N", 0.0, 0.8333, 0.23], ["N", 1.0, 0.3333, 0.23], ["H", 0.3333, 1.0, 0.2512], ["H", 0.1667, 0.1667, 0.2512], ["H", 0.3333, 0.5, 0.2512], ["H", 0.5, 0.8333, 0.2512], ["H", 0.6667, 0.6667, 0.2512], ["H", 0.6667, 0.1667, 0.2512], ["H", 0.8333, 0.5, 0.2512], ["H", 0.0, 0.8333, 0.2512], ["H", 1.0, 0.3333, 0.2512], ["Si", 0.0487, 0.3214, 0.8417], ["O", 0.1429, 0.3181, 0.9625], ["O", 0.075, 0.4782, 0.8361], ["O", 0.0037, 0.622, 0.9171], ["O", 0.685, 0.1809, 0.7248], ["O", 0.9586, 0.9746, 0.6285], ["O", 0.8778, 0.0855, 0.7198], ["Mg", 0.3234, 0.968, 0.6435], ["O", 0.4162, 0.9105, 0.7338], ["O", 0.3675, 0.5166, 0.6674], ["Si", 0.5222, 0.6764, 0.9486], ["O", 0.1213, 0.9377, 0.9142], ["Mg", 0.006, 0.7821, 0.9396], ["Si", 0.3633, 0.1044, 0.8107], ["O", 0.2406, 0.7886, 0.6708], ["O", 0.8266, 0.1734, 0.6249], ["Mg", 0.2896, 0.3765, 0.8138], ["O", 0.5106, 0.7962, 0.7701], ["O", 0.4903, 0.7622, 0.8577], ["O", 0.6765, 0.5293, 0.6672], ["O", 0.0853, 0.3576, 0.6812], ["Mg", 0.659, 0.96, 0.7904], ["Mg", 0.3491, 0.3587, 0.6397], ["Mg", 0.6784, 0.699, 0.7231], ["O", 0.6259, 0.8102, 0.6237], ["Si", 0.6737, 0.198, 0.6922], ["Mg", 0.6879, 0.5105, 0.9472], ["O", 0.2948, 0.4275, 0.7728], ["Mg", 0.8166, 0.1487, 0.8914], ["Si", 0.5662, 0.6974, 0.8387], ["Mg", 0.6536, 0.8389, 0.8884], ["O", 0.9171, 0.2143, 0.8584], ["O", 0.8472, 0.9881, 0.9033], ["O", 0.8256, 0.1613, 0.9588], ["O", 0.6522, 0.3707, 0.771], ["O", 0.1992, 0.3424, 0.8547], ["O", 0.8182, 0.3481, 0.6846], ["Mg", 0.1014, 0.0901, 0.8268], ["Mg", 0.6376, 0.2495, 0.8045], ["Mg", 0.9665, 0.7486, 0.7467], ["Si", 0.0969, 0.833, 0.807], ["Mg", 0.4861, 0.616, 0.7817], ["Mg", 0.9396, 0.2854, 0.713], ["Mg", 0.688, 0.211, 0.9421], ["O", 0.6949, 0.0801, 0.6739], ["O", 0.8403, 0.6777, 0.962], ["O", 0.9029, 0.5118, 0.8676], ["O", 0.4795, 0.2002, 0.8339], ["Mg", 0.2931, 0.0046, 0.9399], ["Si", 0.1373, 0.8304, 0.6867], ["Mg", 0.8243, 0.8218, 0.7943], ["Mg", 0.0087, 0.3349, 0.6424], ["O", 0.1724, 0.0646, 0.8623], ["Mg", 0.9278, 0.2176, 0.7812], ["O", 0.4023, 0.372, 0.886], ["O", 0.5504, 0.776, 0.717], ["O", 0.1584, 0.3057, 0.6247], ["O", 0.09, 0.0998, 0.7492], ["Si", 0.2192, 0.4597, 0.7466], ["Mg", 0.0423, 0.0369, 0.8935], ["Mg", 0.7662, 0.9827, 0.6435], ["Mg", 0.1422, 0.101, 0.647], ["O", 0.56, 0.6789, 0.9159], ["O", 0.1216, 0.8255, 0.7195], ["O", 0.5285, 0.4953, 0.6224], ["O", 0.5837, 0.5657, 0.7542], ["O", 0.314, 0.1597, 0.9612], ["Mg", 0.0021, 0.345, 0.9443], ["O", 0.3179, 0.1659, 0.6251], ["Mg", 0.1973, 0.672, 0.9397], ["O", 0.3956, 0.0475, 0.8912], ["O", 0.2912, 0.627, 0.7413], ["Si", 0.4398, 0.7825, 0.7397], ["Mg", 0.3206, 0.685, 0.8798], ["O", 0.999, 0.9016, 0.8131], ["Mg", 0.5484, 0.1813, 0.7499], ["O", 0.1729, 0.7187, 0.8657], ["O", 0.6197, 0.0054, 0.8963], ["Mg", 0.1987, 0.9032, 0.8793], ["Mg", 0.589, 0.5418, 0.8907], ["Mg", 0.8707, 0.7919, 0.6523], ["O", 0.6743, 0.347, 0.9632], ["O", 0.8499, 0.334, 0.9124], ["O", 0.4579, 0.5557, 0.821], ["O", 0.4945, 0.0194, 0.6229], ["O", 0.7413, 0.1628, 0.7941], ["O", 0.2505, 0.945, 0.8211], ["Mg", 0.5516, 0.6831, 0.6573], ["Mg", 0.65, 0.1778, 0.6399], ["O", 0.8471, 0.0021, 0.7735], ["Si", 0.4715, 0.9754, 0.9088], ["O", 0.3691, 0.1538, 0.7345], ["O", 0.45, 0.0944, 0.7848], ["O", 0.3766, 0.6691, 0.9598], ["O", 0.8068, 0.642, 0.6218], ["Mg", 0.3798, 0.1918, 0.8702], ["O", 0.1626, 0.8356, 0.6208], ["O", 0.0263, 0.6794, 0.8217], ["O", 0.9938, 0.0007, 0.9606], ["O", 0.1232, 0.8304, 0.7741], ["O", 0.6723, 0.3592, 0.6231], ["O", 0.1944, 0.9906, 0.6739], ["O", 0.2788, 0.1894, 0.8022], ["O", 0.2715, 0.4007, 0.72], ["O", 0.9788, 0.7148, 0.6729], ["O", 0.1834, 0.8264, 0.9609], ["Mg", 0.7027, 0.9511, 0.7016], ["O", 0.0548, 0.5164, 0.963], ["O", 0.2493, 0.5058, 0.8981], ["O", 0.2617, 0.2575, 0.6755], ["Si", 0.7076, 0.5279, 0.76], ["O", 0.4981, 0.0468, 0.9398], ["O", 0.7249, 0.4925, 0.9073], ["O", 0.6524, 0.824, 0.962], ["O", 0.0491, 0.3698, 0.7486], ["Mg", 0.8208, 0.527, 0.6911], ["Si", 0.6723, 0.4993, 0.6346], ["Mg", 0.0942, 0.6719, 0.6436], ["O", 0.788, 0.5677, 0.7286], ["Mg", 0.1613, 0.1741, 0.9459], ["Mg", 0.2723, 0.945, 0.7471], ["Si", 0.2513, 0.368, 0.8889], ["O", 0.351, 0.8115, 0.9114], ["O", 0.0256, 0.5003, 0.6239], ["Mg", 0.8244, 0.983, 0.9446], ["Si", 0.0435, 0.599, 0.8486], ["O", 0.0646, 0.2541, 0.8121], ["O", 0.5288, 0.5404, 0.9617], ["Si", 0.9273, 0.0122, 0.7434], ["Si", 0.2455, 0.3916, 0.6864], ["O", 0.7384, 0.8322, 0.6735], ["O", 0.1421, 0.2324, 0.9071], ["O", 0.535, 0.1873, 0.6775], ["O", 0.6654, 0.6824, 0.8619], ["Mg", 0.2766, 0.2302, 0.7583], ["O", 0.8232, 0.6553, 0.7789], ["Mg", 0.3537, 0.1606, 0.6948], ["O", 0.6626, 0.8054, 0.8137], ["O", 0.8645, 0.8488, 0.7346], ["Si", 0.8733, 0.4926, 0.9019]]}, "definitions": "The barrier for holes is the channel's valence edge less the insulator's, and that for electrons is the insulator's conduction edge less the channel's. By our own rule, the glass's valence edge passes over one filled level for every 20 anions, which in oxides usually puts it 0.2 to 0.7 eV under the highest, and with nitrogen can put it further. Its conduction edge passes over up to as many empty levels that are spread over fewer than ten atoms.", "run_times": ["r²SCAN and HSE06 on the channel's crystal (4 atoms): 11 s on 16 vCPUs (Intel Xeon).", "melt, quench and vibrations of the glass with PET-MAD, 6 runs (124 atoms): 2,793 to 3,827 s each on 4 vCPUs (AMD EPYC).", "r²SCAN relaxation of the glass in the DFT code, 6 runs (124 atoms): 147 to 289 s each on 16 vCPUs (AMD EPYC, Intel Xeon).", "levels of the glass in the DFT code, once with HSE06 and twice with dielectric-dependent PBE0, 6 runs (124 atoms): 283 to 440 s each on 16 vCPUs (AMD EPYC, Intel Xeon).", "melt and quench of the insulator on the channel with PET-MAD, 10 runs (308 atoms): 787 to 2,483 s each on 16 vCPUs (AMD EPYC, Intel Xeon).", "r²SCAN relaxation of the stack in the DFT code, 10 runs (398 atoms): 310 to 1,416 s each on 16 vCPUs (AMD EPYC, Intel Xeon)."]}